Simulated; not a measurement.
{"formula": "Cu2NiPSe4", "space_group": "P1", "property": "electric field gradients and quadrupole couplings", "method": {"name": "r²SCAN", "program": "our DFT code", "known_error": "In our tests on 74 crystals, none a known magnet or with a U, 83 quadrupole couplings lay typically 10% from the measured ones, but small ones can be far off, and in four salts with nearly degenerate d orbitals Fe's Mössbauer splittings were mostly 1.6 to 3 times too large."}, "notes": ["The gradients are for atoms at rest. Vzz is the tensor's principal value of largest size. A coupling is the size of eQVzz/h, for the isotope's tabulated quadrupole moment Q (Stone, IAEA, INDC(NDS)-0833, 2021). A site's number counts its element's sites in the structure's order.", "The gradient at Ni is less sure than the known error says. In our repeats of gradients over 0.3 × 10²¹ V/m² that passed our other checks, our DFT code's and VASP's sizes differed by over a quarter at 17 of 48 sites of Ni and 12 of 44 of Ir, against 4% of all others.", "The gradients are those of the magnetic state, whose order, uneven filling of the orbitals or slight distortion can give a site a gradient or an asymmetry that the structure's symmetry forbids. Where it makes a site's atoms differ, the largest is given. An NQR line leaves out the hyperfine field of that order, which would split it.", "The remaining notes are on the crystal's structure and ground state.", "r²SCAN can give a metal moments that are too large, or that the real one lacks, and can choose the wrong order."], "caution": "Some of these results are doubtful; see the notes after them.", "values": {"sites": {"Cu1": {"Vzz_1e21_V_per_m2": 3.48, "asymmetry": 0.12, "Vzz_axis": "at 60° to its shortest bond (to Se)", "isotope": "63Cu", "quadrupole_coupling_size_MHz": 18.5, "highest_NQR_line_MHz": 9.28}, "Cu2": {"Vzz_1e21_V_per_m2": -1.24, "asymmetry": 0.27, "Vzz_axis": "at 49° to its shortest bond (to Se)", "isotope": "63Cu", "quadrupole_coupling_size_MHz": 6.57, "highest_NQR_line_MHz": 3.32}, "Ni": {"Vzz_1e21_V_per_m2": 14.9, "asymmetry": 0.39, "isotope": "61Ni", "quadrupole_coupling_size_MHz": 58.3, "highest_NQR_line_MHz": 29.9}, "P": {"Vzz_1e21_V_per_m2": 0.47, "asymmetry": 0.34}, "Se1": {"Vzz_1e21_V_per_m2": 40.2, "asymmetry": 0.05}, "Se2": {"Vzz_1e21_V_per_m2": 40.9, "asymmetry": 0.07}, "Se3": {"Vzz_1e21_V_per_m2": 38.7, "asymmetry": 0.1}, "Se4": {"Vzz_1e21_V_per_m2": 40.3, "asymmetry": 0.1}}}, "structure": {"cell": {"a": 5.399, "b": 5.515, "c": 6.553, "alpha": 113.6, "beta": 112.3, "gamma": 91.37}, "sites": [["Cu", "1a", 0, 0, 0], ["Cu", "1a", 0.2673, 0.7382, 0.4962], ["Ni", "1a", 0.7788, 0.2518, 0.4902], ["P", "1a", 0.5119, 0.4909, 0.9921], ["Se", "1a", 0.1384, 0.6132, 0.7545], ["Se", "1a", 0.397, 0.366, 0.2422], ["Se", "1a", 0.6342, 0.1256, 0.7359], ["Se", "1a", 0.8777, 0.8563, 0.255]], "relaxed_in": "r²SCAN", "starting_structure": "a calculated one from the Alexandria database"}, "ground_state": {"method": "r²SCAN", "program": "our DFT code", "energy_above_hull_meV_per_atom": 107, "magnetic_order": "antiferromagnetic"}, "notes_on_the_results": {"notes": ["By Löwdin's projections, Cu1's d orbitals hold 9.79 electrons, and dxy + dx²−y² − (dxz + dyz)/2 − dz² is +0.02, with z along the axis of Vzz; Cu2's d orbitals hold 9.78 electrons, and dxy + dx²−y² − (dxz + dyz)/2 − dz² is −0.01, with z along the axis of Vzz. These counts move charge from anions to cations, so they compare only between sites with like neighbours, and to about 0.03 electron. A positive imbalance makes Vzz more positive, but uneven p orbitals, which aren't counted, often outweigh it.", "At Ni, P, Se1, Se2, Se3 and Se4, a coarser mesh of k-points may change the gradient by up to a quarter, or by 0.04 × 10²¹ V/m² where it is small.", "The remaining notes are on the crystal's structure and ground state.", "The crystal's relaxation began in space group I-4 with 8 atoms in the primitive cell, and didn't keep that symmetry.", "Against the structure on which the magnetic orders were first compared, the lowest one's relaxation strains the crystal by up to 2.4% and shifts atoms by up to 0.12 Å.", "The ground state's bands, in r²SCAN, touch or overlap only slightly, and that functional can close a real gap."]}, "run_times": {"this_property": ["Our DFT code, r²SCAN single point with electric field gradients, 2 runs (16 atoms, spin-polarised): 4.8 min (288 k-points) and 13 min (660 k-points) on 16 vCPUs (AMD EPYC).", "Our DFT code, r²SCAN single point (16 atoms, 512 k-points, spin-polarised): 9.3 min on 16 vCPUs (AMD EPYC).", "Together these used 7.3 vCPU-hours."]}}